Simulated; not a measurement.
{"formula": "Ca2GaGe2", "space_group": "P4/mbm", "property": "electric field gradients and quadrupole couplings", "method": {"name": "r²SCAN", "program": "dft", "known_error": "In our tests on 74 crystals, 83 quadrupole couplings of various elements lay typically 10% from the measured ones, and within 25% four times in five, though small ones can be far off."}, "notes": ["The gradients are for atoms at rest. Vzz is the tensor's principal value of largest size. A coupling is the size of eQVzz/h, for the isotope's tabulated quadrupole moment Q (Stone, IAEA, INDC(NDS)-0833, 2021)."], "caution": "Some of these results are doubtful; see the notes after them.", "values": {"sites": {"Ca": {"Vzz_1e21_V_per_m2": 1.46, "asymmetry": 0.34, "isotope": "43Ca", "quadrupole_coupling_size_MHz": 1.44, "highest_NQR_line_MHz": 0.304}, "Ga": {"Vzz_1e21_V_per_m2": -2.97, "asymmetry": 0.0, "Vzz_axis": "along c", "isotope": "69Ga", "quadrupole_coupling_size_MHz": 12.3, "highest_NQR_line_MHz": 6.14}, "Ge": {"Vzz_1e21_V_per_m2": -15.7, "asymmetry": 0.23, "isotope": "73Ge", "quadrupole_coupling_size_MHz": 74.5, "highest_NQR_line_MHz": 12.4}}}, "structure": {"cell": {"a": 7.044, "c": 4.533}, "sites": [["Ca", "4g", 0.1744, 0.6744, 0], ["Ga", "2b", 0, 0, 0.5], ["Ge", "4h", 0.3727, 0.8727, 0.5]], "relaxed_in": "r²SCAN", "starting_structure": "a calculated one from the Alexandria database"}, "ground_state": {"method": "r²SCAN", "program": "dft", "energy_above_hull_meV_per_atom": 108, "magnetic_order": "none"}, "notes_on_the_results": {"notes": ["By Löwdin's projections, Ga's p orbital along the axis of Vzz holds 0.89 electrons, and the two across it 0.66 each on average. These counts move charge from anions to cations, so they compare only between sites with like neighbours, and to about 0.03 electron. In our tests such counts followed large changes of a gradient, but not always those of about 10%.", "At Ca and Ge, a coarser mesh of k-points may change the gradient by up to a quarter, or by 0.04 × 10²¹ V/m² where it is small."]}, "run_times": {"this_property": ["r²SCAN single point with electric field gradients, 2 runs (10 atoms): 10 s (882 k-points) and 15 s (1,764 k-points) on 16 vCPUs (AMD EPYC).", "r²SCAN single point (10 atoms, 384 k-points): 26 s on 4 vCPUs (AMD EPYC).", "Together these used 8.4 vCPU-minutes."]}}